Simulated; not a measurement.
{"formula": "RbCuHfTeS2", "space_group": "Cmcm", "property": "electric field gradients and quadrupole couplings", "method": {"name": "r²SCAN+rVV10", "program": "dft", "known_error": "In our tests on 74 crystals, 83 quadrupole couplings of various elements lay typically 10% from the measured ones, and within 25% four times in five, though small ones can be far off."}, "notes": ["The gradients are for atoms at rest. Vzz is the tensor's principal value of largest size. A coupling is the size of eQVzz/h, for the isotope's tabulated quadrupole moment Q (Stone, IAEA, INDC(NDS)-0833, 2021).", "Spin–orbit coupling is left out, which can move the gradients at and beside Hf and Te. In our tests it moved some heavy elements' by next to nothing, and Bi's in Bi₂Se₃ by over half.", "The remaining notes are on the crystal's structure and ground state.", "r²SCAN+rVV10 puts Cu's and Ag's filled d levels too high, so such a compound's gap is typically 0.6 to 1.1 eV too narrow, and can close."], "caution": "Some of these results are doubtful; see the notes after them.", "structure": {"cell": {"a": 3.811, "b": 15.81, "c": 10.32}, "sites": [["Rb", "4c", 0, 0.2224, 0.25], ["Cu", "4c", 0, 0.5241, 0.25], ["Hf", "4a", 0, 0, 0], ["Te", "4c", 0, 0.9142, 0.25], ["S", "8f", 0, 0.3988, 0.5643]], "relaxed_in": "r²SCAN+rVV10", "starting_structure": "a calculated one from the Open Quantum Materials Database"}, "values": {"sites": {"Rb": {"Vzz_1e21_V_per_m2": -3.54, "asymmetry": 0.39, "isotope": "87Rb", "quadrupole_coupling_size_MHz": 11.4, "highest_NQR_line_MHz": 5.85}, "Cu": {"Vzz_1e21_V_per_m2": 1.8, "asymmetry": 0.18, "Vzz_axis": "along a", "isotope": "63Cu", "quadrupole_coupling_size_MHz": 9.55, "highest_NQR_line_MHz": 4.8}, "Hf": {"Vzz_1e21_V_per_m2": 13.3, "asymmetry": 0.45, "isotope": "177Hf", "quadrupole_coupling_size_MHz": 1083, "highest_NQR_line_MHz": 227}, "Te": {"Vzz_1e21_V_per_m2": -4.76, "asymmetry": 0.71}, "S": {"Vzz_1e21_V_per_m2": 3.29, "asymmetry": 0.9, "isotope": "33S", "quadrupole_coupling_size_MHz": 5.52, "highest_NQR_line_MHz": 3.11}}}, "ground_state": {"method": "r²SCAN+rVV10", "program": "dft", "energy_above_hull_meV_per_atom": 45, "magnetic_order": "none"}, "notes_on_the_results": {"notes": ["By Löwdin's projections, Cu's d orbitals hold 9.75 electrons, and dxy + dx²−y² − (dxz + dyz)/2 − dz² is −0.04, with z along the axis of Vzz. These counts move charge from anions to cations, so they compare only between sites with like neighbours, and to about 0.03 electron. A positive imbalance makes Vzz more positive, but uneven p orbitals, which aren't counted, often outweigh it.", "Where the asymmetry is near 1, Vzz's sign and axis say little.", "The remaining notes are on the crystal's structure and ground state.", "Spin–orbit coupling takes the ground state's density of states at the Fermi level from 0.00 to 0.03 per eV per atom."]}, "run_times": {"this_property": ["r²SCAN+rVV10 single point with electric field gradients, 2 runs (12 atoms): 27 s (375 k-points) and 44 s (640 k-points) on 16 vCPUs (Intel Xeon).", "r²SCAN+rVV10 single point (12 atoms, 375 k-points): 50 s on 16 vCPUs (Intel Xeon).", "Together these used 32 vCPU-minutes."]}}